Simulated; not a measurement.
{"formula": "LiSb2F7", "space_group": "Pnma", "property": "electric field gradients and quadrupole couplings", "method": {"name": "r²SCAN+rVV10", "program": "dft", "known_error": "In our tests on 74 crystals, 83 quadrupole couplings of various elements lay typically 10% from the measured ones, and within 25% four times in five, though small ones can be far off."}, "notes": ["The gradients are for atoms at rest. Vzz is the tensor's principal value of largest size. A coupling is the size of eQVzz/h, for the isotope's tabulated quadrupole moment Q (Stone, IAEA, INDC(NDS)-0833, 2021). A site's number counts its element's sites in the structure's order.", "Spin–orbit coupling is left out, which can move the gradients at and beside Sb. In our tests it moved some heavy elements' by next to nothing, and Bi's in Bi₂Se₃ by over half.", "The remaining notes are on the crystal's structure and ground state.", "The gap of a halide in r²SCAN+rVV10 is typically 25 to 35% too narrow, by our tests."], "caution": "Some of these results are doubtful; see the notes after them.", "structure": {"cell": {"a": 8.516, "b": 14.351, "c": 4.631}, "sites": [["Li", "4c", 0.0821, 0.25, 0.1449], ["Sb", "8d", 0.1086, 0.5992, 0.2864], ["F", "4c", 0.4087, 0.25, 0.6259], ["F", "8d", -0.0058, 0.6567, 0.6022], ["F", "8d", 0.1495, -0.0019, 0.5974], ["F", "8d", 0.1978, 0.153, 0.9432]], "relaxed_in": "r²SCAN+rVV10", "starting_structure": "a calculated one from the Materials Project"}, "values": {"sites": {"Li": {"Vzz_1e21_V_per_m2": 0.075, "asymmetry": 0.94, "isotope": "7Li", "quadrupole_coupling_size_MHz": 0.072, "highest_NQR_line_MHz": 0.041}, "Sb": {"Vzz_1e21_V_per_m2": -36.0, "asymmetry": 0.01, "Vzz_axis": "at 44° to its shortest bond (to F)", "isotope": "121Sb", "quadrupole_coupling_size_MHz": 473, "highest_NQR_line_MHz": 142}, "F1": {"Vzz_1e21_V_per_m2": 8.67, "asymmetry": 0.27}, "F2": {"Vzz_1e21_V_per_m2": 13.0, "asymmetry": 0.14}, "F3": {"Vzz_1e21_V_per_m2": 10.0, "asymmetry": 0.37}, "F4": {"Vzz_1e21_V_per_m2": 12.2, "asymmetry": 0.25}}}, "ground_state": {"method": "r²SCAN+rVV10", "program": "dft", "energy_above_hull_meV_per_atom": 0, "magnetic_order": "none"}, "notes_on_the_results": {"notes": ["Among the atoms of Sb, Vzz lies along 4 different directions.", "By Löwdin's projections, Sb's p orbital along the axis of Vzz holds 0.67 electrons, and the two across it 0.42 each on average. These counts move charge from anions to cations, so they compare only between sites with like neighbours, and to about 0.03 electron. In our tests such counts followed large changes of a gradient, but not always those of about 10%.", "Where the asymmetry is near 1, Vzz's sign and axis say little.", "The remaining notes are on the crystal's structure and ground state.", "Learned potentials relaxed some other structures of this formula and put them higher, and DFT didn't calculate them, so one may still be lower."]}, "run_times": {"this_property": ["r²SCAN+rVV10 single point with electric field gradients (40 atoms, 72 k-points): 21 s on 16 vCPUs (AMD EPYC).", "r²SCAN+rVV10 single point (40 atoms, 72 k-points): 27 s on 16 vCPUs (AMD EPYC).", "Together these used 13 vCPU-minutes."]}}